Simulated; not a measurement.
{"formula": "Cs3NpF6", "space_group": "C2/m", "property": "refractive index and optical absorption", "method": {"name": "r²SCAN by independent particles, moved to HSE06's gap, without excitons, local fields, phonons or spin–orbit coupling", "program": "dft", "known_error": "We have no test on magnets, and in our tests on 54 other crystals with direct gaps over 1.2 eV, it missed the refractive index measured below the gap by 3% on average."}, "notes": ["Spin–orbit coupling, which is left out, splits a partly filled f shell, and may change the gap and this spectrum markedly.", "The onsets share the error of HSE06's gap. We have no test on such magnets, and in our tests on four magnetic dioxides of actinides HSE06 missed the measured gap by 0.3 eV on average.", "The remaining notes are on the crystal's structure and ground state.", "A partly filled 5f shell has several states in r²SCAN, and a calculation can end in one that is up to 0.1 eV per atom above the lowest, with another gap and another ranking of the magnetic orders.", "The ground state's moments on neptunium are the spins alone, without the orbital moments that spin–orbit coupling brings. The real moments on neptunium, and their order, may be quite different, or they may vanish.", "r²SCAN puts the filled 5f levels of neptunium too high and the empty ones too low, so the real gap may be much wider than r²SCAN's, as it was by 1.5 to 2 eV in our tests of three dioxides.", "With spin–orbit coupling a gap in r²SCAN is usually too narrow, so it needn't be nearer the real one than the gap without.", "r²SCAN can choose the wrong magnetic order, or give one to a crystal that really has none."], "caution": "Some of these results are doubtful; see the notes after them.", "values": {"refractive_index_at_long_wavelengths": 1.5, "electronic_permittivity": 2.26, "refractive_index_at_589_nm": 1.52, "refractive_index_at_589_nm_by_polarisation": {"along b": 1.51, "perpendicular to the ab plane": 1.51, "along a": 1.54}, "birefringence_at_long_wavelengths": 0.022, "birefringence_at_589_nm": 0.031, "abbe_number": null, "onset_of_direct_absorption_at_1_per_μm_eV": 4.21, "onset_above_band_gap_eV": 1.96, "onset_of_direct_absorption_at_10_per_μm_eV": 9.0, "direct_absorption_at_589_nm_per_μm": 0, "efficiency_of_an_ideal_solar_cell_0.5_μm_thick_by_direct_absorption_percent": 1.8}, "structure": {"cell": {"a": 12.188, "b": 7.003, "c": 7.183, "beta": 124.2}, "sites": [["Cs", "2a", 0, 0, 0], ["Cs", "4i", 0.2475, 0, 0.7274], ["Np", "2d", 0, 0.5, 0.5], ["F", "4i", 0.2873, 0, 0.1758], ["F", "8j", 0.0706, 0.2735, 0.355]], "relaxed_in": "r²SCAN", "starting_structure": "a calculated one from the Alexandria database"}, "ground_state": {"method": "r²SCAN", "program": "dft", "energy_above_hull_meV_per_atom": 13, "magnetic_order": "ferromagnetic", "kind_of_order_is_decided_in_this_method": false}, "notes_on_the_results": {"notes": ["Every transition is moved up by 1.27 eV, which makes the least direct gap 2.26 eV, as in HSE06. That is also its band gap, to within 0.02 eV.", "The transition across r²SCAN's least direct gap, at Γ, is weak: its Kane energy 2|p|²/m is 0.01 eV, as a mean over polarisations. No transition at that point up to 3.0 eV higher has a mean Kane energy of 1 eV.", "Direct absorption that is under 1 per μm, but can still matter in a thick piece, begins at the least direct gap of 2.26 eV.", "Some polarisation reaches 1 per μm at 4.13 eV, and at 4.39 eV all of them do, a spread of 0.26 eV. The first polarisation lies at 21° from a and the last along b, 90° apart.", "Up to 9 eV, the mean ε₂, smoothed by 0.1 eV, has a peak of 0.55 at 4.7 eV.", "The mean index rises by 0.0115 from 656 to 486 nm, for an Abbe number of 45.3, which doesn't count, since the crystal absorbs at or near those wavelengths.", "Sunlight (AM1.5G) offers 9.8 mA/cm² above the band gap of 2.25 eV, of which a film 500 nm thick on a mirror, with no reflection at its front, absorbs 1.0. With only the radiative loss of a perfect absorber with that gap, a film's efficiency would be 1.8%. That is as uncertain as the absorption near the edge.", "The shift exceeds the gap that it corrects, so the strength of the absorption near the edge is uncertain. Where that absorption is strong, the index is uncertain too, even at long wavelengths. In a magnet one shift for all transitions is crude, and those within an ion's own shell, which colour many such crystals, are missing. With Np, spin–orbit coupling could lower the edge by anything from almost nothing to about 1.2 eV, and no value from this spectrum is corrected for that. If p, d or f levels of Np form a band edge, spin–orbit coupling mixes them, which can brighten a weak or forbidden transition, though not one that parity forbids, and can shrink the spread between polarisations. r²SCAN misplaces the f levels of Np, so the transitions from or to them are unreliable.", "The remaining notes are on the crystal's structure and ground state.", "The magnetic order is undecided, since the lowest states are too close to rank with confidence. The spins lie 7.0 Å or more apart and hardly couple, so they would be paramagnetic at all but the lowest temperatures."]}, "run_times": {"this_property": ["HSE06 single point with band energies (10 atoms, 3×3×3 k-mesh, bands at 5 k-points, spin-polarised): 5.7 min on 16 vCPUs (Intel Xeon).", "PBEsol+U single point, 2 runs (10 atoms, 2×2×2 k-mesh, spin-polarised): 10 to 16 s each on 4 vCPUs (Intel Xeon).", "PBEsol+U search for the lowest filling of the orbitals (10 atoms, 2×2×2 k-mesh, spin-polarised, light settings): 16 s on 4 vCPUs (Intel Xeon).", "HSE06 single point with band energies, with its SCF unconverged, 2 runs (10 atoms, 3×3×3 k-mesh, bands at 5 k-points, spin-polarised): 91 s to 2.4 min each on 16 vCPUs (Intel Xeon).", "r²SCAN single point with independent-particle optics, 2 runs (10 atoms, 180 k-points, spin-polarised): 21 s (1 k-point for the optics, 28 empty bands) and 3.3 min (59 empty bands, k·p interpolation between the k-points) on 16 vCPUs (AMD EPYC).", "Together these used 3.6 vCPU-hours."]}}